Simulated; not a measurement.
{"material": "Al₀.₈₇₅Ga₀.₁₂₅N/Al₀.₆₈₇₅Ga₀.₃₁₂₅N on AlN(0001)", "family": "junctions of wurtzite nitrides and oxides", "design": {"substrate": "AlN", "face": "0001", "first": "Al0.875Ga0.125N", "second": "Al0.6875Ga0.3125N"}, "junction": "Al₀.₈₇₅Ga₀.₁₂₅N/Al₀.₆₈₇₅Ga₀.₃₁₂₅N on AlN(0001)", "substrate": "AlN", "face": "0001", "method": "VASP. Each layer is strained to the substrate's lattice and relaxed in r²SCAN+rVV10. Its band edges are HSE06's, plus the shift that spin–orbit coupling gives the valence edge in r²SCAN. A superlattice of the two, relaxed in r²SCAN, lines them up. An alloy's conduction edge is the centre of its lowest unfolded valley.", "check_against_measurements": {"summary": "Against ten measured wurtzite junctions, all with GaN or ZnO as one side, changes in the barrier for holes were worse than predicting none. That comes from ScAlN on GaN, which missed a second-hand value (Jin et al., 2020, as quoted by Lonergan et al., 2026) by 0.79 eV. Our DFT code gives the same barrier within 0.01, and the cause is unchecked. Scandium was left out of these rules after that was seen. The other nine missed by 0.07 on average, where their measured barriers average only 0.11 and none is over 0.25, so they miss the bar too. Of four barriers for electrons, two came out at about half the measured value, and one at over twice it. Larger barriers are unchecked, and the gaps weren't scored.", "properties": {"barrier for electrons": {"bar": "missed, with only four measured junctions against the six needed, which were 0.18 eV off on barriers that average 0.33", "least_change_taken_as_resolved": "0.35 eV"}, "barrier for holes": {"bar": "missed, with an error in a change of 0.25 eV, or 0.09 without one junction with scandium, where predicting no change has 0.17 and the bar is half of that", "least_change_taken_as_resolved": "0.35 eV"}}, "failed": {"barrier for holes, counting one junction with scandium, which was then left out of the family": "an error in a change of 0.25 eV, against a bar of 0.09 and 0.17 for predicting no change"}}, "limits": "The atoms are at rest and the interfaces abrupt. Each layer is taken as coherent and uniform, whether or not it could be grown so. This method's gaps are mostly too small, by up to about 0.3 eV in cubic III–V compounds, 0.5 in cubic II–VI ones and 0.9 in ZnO, so it can close a narrow gap that is really open. On this polar face the layers' polarisation gives them fields. The barriers are the steps at the interfaces, without those. An alloy's small cell can split its top valence bands without any strain, which lifts its valence edge. The small cell also mixes the valleys, so the conduction edge can lie 0.3 eV above the cell's lowest level, and is then uncertain by about 0.1. The line-up is the mean over two cuts of the alloy's cell, of which the first is shown.", "definition": "A barrier is the step in energy that a carrier meets in passing from the first layer into the second, as the mean of the superlattice's two interfaces. For electrons it is the second layer's conduction edge less the first's, and for holes the first layer's valence edge less the second's.", "barriers_eV": {"HSE06": {"electrons": -0.313, "holes": -0.217}, "HSE06 with spin–orbit coupling": {"electrons": -0.313, "holes": -0.217}}, "alignment_as_calculated": "of type I, with both carriers in the second layer, though its smaller barrier is near enough to zero for the method's error to change the type", "fields_along_0001_in_the_superlattices_layers_MV_per_cm": [0.9, -1.6], "first_layer": {"material": "Al0.875Ga0.125N", "cell": "one special quasirandom structure of 32 atoms", "unstrained_a_by_Vegards_law_A": 3.112, "mean_strain_in_plane_percent": -0.32, "strain_along_growth_axis_percent": 0.25, "mean_tensile_stress_in_plane_GPa": -1.5, "mean_bond_lengths_A": {"Al–N": 1.886, "Ga–N": 1.937}, "band_gap_eV": {"HSE06": 5.328, "HSE06 with spin–orbit coupling": 5.327}, "HSE06_valleys_above_conduction_edge_eV": {"Γ": [0.0], "U": [0.86, 0.86, 0.86], "K": [1.01], "M": [1.7, 1.74, 1.7]}, "r2SCAN_splitting_of_top_two_valence_bands_by_strain_and_the_cells_low_symmetry_eV": 0.08, "structure_before_relaxing": {"cell_A": [[6.204, 0.0, 0.0], [-3.102, 5.373, 0.0], [0.0, 0.0, 10.011]], "symbols": ["Al", "N", "Al", "N", "Al", "N", "Al", "N", "Al", "N", "Al", "N", "Al", "N", "Al", "N", "Al", "N", "Al", "N", "Al", "N", "Ga", "N", "Al", "N", "Al", "N", "Ga", "N", "Al", "N"], "positions_A": [[-0.0, 1.791, 1.251], [-0.0, 1.791, 3.129], [1.551, 0.895, 3.754], [1.551, 0.895, 0.626], [-0.0, 1.791, 6.257], [-0.0, 1.791, 8.134], [1.551, 0.895, 8.76], [1.551, 0.895, 5.631], [-1.551, 4.477, 1.251], [-1.551, 4.477, 3.129], [-0.0, 3.582, 3.754], [-0.0, 3.582, 0.626], [-1.551, 4.477, 6.257], [-1.551, 4.477, 8.134], [-0.0, 3.582, 8.76], [-0.0, 3.582, 5.631], [3.102, 1.791, 1.251], [3.102, 1.791, 3.129], [4.653, 0.895, 3.754], [4.653, 0.895, 0.626], [3.102, 1.791, 6.257], [3.102, 1.791, 8.134], [4.653, 0.895, 8.76], [4.653, 0.895, 5.631], [1.551, 4.477, 1.251], [1.551, 4.477, 3.129], [3.102, 3.582, 3.754], [3.102, 3.582, 0.626], [1.551, 4.477, 6.257], [1.551, 4.477, 8.134], [3.102, 3.582, 8.76], [3.102, 3.582, 5.631]]}, "structure_after_relaxing": {"cell_A": [[6.204, 0.0, 0.0], [-3.102, 5.373, 0.0], [0.0, 0.0, 10.017]], "symbols": ["Al", "N", "Al", "N", "Al", "N", "Al", "N", "Al", "N", "Al", "N", "Al", "N", "Al", "N", "Al", "N", "Al", "N", "Al", "N", "Ga", "N", "Al", "N", "Al", "N", "Ga", "N", "Al", "N"], "positions_A": [[0.008, 1.793, 1.251], [0.006, 1.791, 3.143], [1.551, 0.893, 3.743], [1.551, 0.896, 0.635], [0.003, 1.792, 6.236], [0.034, 1.812, 8.132], [1.551, 0.895, 8.751], [1.551, 0.892, 5.644], [-1.551, 4.479, 1.239], [-1.551, 4.481, 3.133], [-0.004, 3.581, 3.732], [-0.002, 3.58, 0.645], [-1.551, 4.478, 6.247], [-1.551, 4.477, 8.154], [-0.007, 3.579, 8.763], [-0.037, 3.564, 5.622], [3.094, 1.793, 1.251], [3.096, 1.791, 3.143], [4.653, 0.898, 3.729], [4.653, 0.898, 0.707], [3.099, 1.792, 6.236], [3.068, 1.812, 8.132], [4.653, 0.904, 8.773], [4.653, 0.935, 5.626], [1.551, 4.47, 1.249], [1.551, 4.474, 3.148], [3.106, 3.581, 3.732], [3.104, 3.58, 0.645], [1.551, 4.475, 6.242], [1.551, 4.44, 8.191], [3.109, 3.579, 8.763], [3.139, 3.564, 5.622]]}}, "second_layer": {"material": "Al0.6875Ga0.3125N", "cell": "one special quasirandom structure of 32 atoms", "unstrained_a_by_Vegards_law_A": 3.127, "mean_strain_in_plane_percent": -0.8, "strain_along_growth_axis_percent": 0.57, "mean_tensile_stress_in_plane_GPa": -3.7, "mean_bond_lengths_A": {"Al–N": 1.884, "Ga–N": 1.934}, "band_gap_eV": {"HSE06": 4.799, "HSE06 with spin–orbit coupling": 4.797}, "HSE06_valleys_above_conduction_edge_eV": {"Γ": [0.0], "U": [1.1, 1.11, 1.1], "K": [1.39], "M": [1.96, 2.02, 1.96]}, "r2SCAN_splitting_of_top_two_valence_bands_by_strain_and_the_cells_low_symmetry_eV": 0.019, "structure_before_relaxing": {"cell_A": [[6.204, 0.0, 0.0], [-3.102, 5.373, 0.0], [0.0, 0.0, 10.121]], "symbols": ["Al", "N", "Al", "N", "Al", "N", "Ga", "N", "Al", "N", "Al", "N", "Al", "N", "Ga", "N", "Al", "N", "Ga", "N", "Al", "N", "Ga", "N", "Ga", "N", "Al", "N", "Al", "N", "Al", "N"], "positions_A": [[-0.0, 1.791, 1.265], [-0.0, 1.791, 3.163], [1.551, 0.895, 3.795], [1.551, 0.895, 0.633], [-0.0, 1.791, 6.325], [-0.0, 1.791, 8.223], [1.551, 0.895, 8.856], [1.551, 0.895, 5.693], [-1.551, 4.477, 1.265], [-1.551, 4.477, 3.163], [-0.0, 3.582, 3.795], [-0.0, 3.582, 0.633], [-1.551, 4.477, 6.325], [-1.551, 4.477, 8.223], [-0.0, 3.582, 8.856], [-0.0, 3.582, 5.693], [3.102, 1.791, 1.265], [3.102, 1.791, 3.163], [4.653, 0.895, 3.795], [4.653, 0.895, 0.633], [3.102, 1.791, 6.325], [3.102, 1.791, 8.223], [4.653, 0.895, 8.856], [4.653, 0.895, 5.693], [1.551, 4.477, 1.265], [1.551, 4.477, 3.163], [3.102, 3.582, 3.795], [3.102, 3.582, 0.633], [1.551, 4.477, 6.325], [1.551, 4.477, 8.223], [3.102, 3.582, 8.856], [3.102, 3.582, 5.693]]}, "structure_after_relaxing": {"cell_A": [[6.204, 0.0, 0.0], [-3.102, 5.373, 0.0], [0.0, 0.0, 10.129]], "symbols": ["Al", "N", "Al", "N", "Al", "N", "Ga", "N", "Al", "N", "Al", "N", "Al", "N", "Ga", "N", "Al", "N", "Ga", "N", "Al", "N", "Ga", "N", "Ga", "N", "Al", "N", "Al", "N", "Al", "N"], "positions_A": [[0.004, 1.792, 1.281], [0.033, 1.812, 3.172], [1.553, 0.895, 3.788], [1.551, 0.893, 0.696], [0.008, 1.793, 6.298], [0.006, 1.79, 8.177], [1.551, 0.892, 8.864], [1.554, 0.895, 5.687], [-1.556, 4.474, 1.279], [-1.554, 4.476, 3.183], [-0.007, 3.581, 3.801], [-0.036, 3.563, 0.673], [-1.554, 4.478, 6.296], [-1.586, 4.461, 8.188], [-0.005, 3.582, 8.852], [-0.002, 3.583, 5.697], [3.099, 1.799, 1.268], [3.068, 1.815, 3.16], [4.65, 0.903, 3.81], [4.655, 0.934, 0.679], [3.094, 1.796, 6.312], [3.096, 1.83, 8.2], [4.653, 0.898, 8.85], [4.65, 0.896, 5.758], [1.558, 4.471, 1.275], [1.553, 4.438, 3.221], [3.108, 3.579, 3.804], [3.141, 3.563, 0.614], [1.553, 4.468, 6.309], [1.584, 4.455, 8.205], [3.106, 3.581, 8.846], [3.104, 3.58, 5.693]]}}, "superlattice_before_relaxing": {"cell_A": [[6.204, 0.0, 0.0], [-3.102, 5.373, 0.0], [0.0, 0.0, 30.22]], "symbols": ["Al", "N", "Al", "N", "Al", "N", "Al", "N", "Al", "N", "Al", "N", "Al", "N", "Al", "N", "Al", "N", "Al", "N", "Al", "N", "Ga", "N", "Al", "N", "Al", "N", "Ga", "N", "Al", "N", "Al", "N", "Al", "N", "Al", "N", "Al", "N", "Al", "N", "Al", "N", "Al", "N", "Al", "N", "Al", "N", "Al", "N", "Al", "N", "Ga", "N", "Al", "N", "Al", "N", "Al", "N", "Ga", "N", "Al", "N", "Ga", "N", "Al", "N", "Ga", "N", "Ga", "N", "Al", "N", "Al", "N", "Al", "N", "Al", "N", "Al", "N", "Al", "N", "Al", "N", "Al", "N", "Ga", "N", "Ga", "N", "Al", "N"], "positions_A": [[0.008, 1.793, 1.251], [0.006, 1.791, 3.143], [1.551, 0.893, 3.743], [1.551, 0.896, 0.635], [0.003, 1.792, 6.236], [0.034, 1.812, 8.132], [1.551, 0.895, 8.751], [1.551, 0.892, 5.644], [-1.551, 4.479, 1.239], [-1.551, 4.481, 3.133], [-0.004, 3.581, 3.732], [-0.002, 3.58, 0.645], [-1.551, 4.478, 6.247], [-1.551, 4.477, 8.154], [-0.007, 3.579, 8.763], [-0.037, 3.564, 5.622], [3.094, 1.793, 1.251], [3.096, 1.791, 3.143], [4.653, 0.898, 3.729], [4.653, 0.898, 0.707], [3.099, 1.792, 6.236], [3.068, 1.812, 8.132], [4.653, 0.904, 8.773], [4.653, 0.935, 5.626], [1.551, 4.47, 1.249], [1.551, 4.474, 3.148], [3.106, 3.581, 3.732], [3.104, 3.58, 0.645], [1.551, 4.475, 6.242], [1.551, 4.44, 8.191], [3.109, 3.579, 8.763], [3.139, 3.564, 5.622], [0.008, 1.793, 11.269], [0.006, 1.791, 13.161], [1.551, 0.893, 13.761], [1.551, 0.896, 10.652], [-1.551, 4.479, 11.256], [-1.551, 4.481, 13.151], [-0.004, 3.581, 13.75], [-0.002, 3.58, 10.662], [3.094, 1.793, 11.269], [3.096, 1.791, 13.161], [4.653, 0.898, 13.746], [4.653, 0.898, 10.724], [1.551, 4.47, 11.266], [1.551, 4.474, 13.165], [3.106, 3.581, 13.75], [3.104, 3.58, 10.662], [0.004, 1.792, 16.307], [0.033, 1.812, 18.198], [1.553, 0.895, 18.814], [1.551, 0.893, 15.722], [0.008, 1.793, 21.324], [0.006, 1.79, 23.203], [1.551, 0.892, 23.89], [1.554, 0.895, 20.713], [-1.556, 4.474, 16.305], [-1.554, 4.476, 18.209], [-0.007, 3.581, 18.827], [-0.036, 3.563, 15.699], [-1.554, 4.478, 21.322], [-1.586, 4.461, 23.214], [-0.005, 3.582, 23.878], [-0.002, 3.583, 20.723], [3.099, 1.799, 16.294], [3.068, 1.815, 18.186], [4.65, 0.903, 18.836], [4.655, 0.934, 15.705], [3.094, 1.796, 21.338], [3.096, 1.83, 23.226], [4.653, 0.898, 23.876], [4.65, 0.896, 20.784], [1.558, 4.471, 16.301], [1.553, 4.438, 18.247], [3.108, 3.579, 18.83], [3.141, 3.563, 15.64], [1.553, 4.468, 21.335], [1.584, 4.455, 23.231], [3.106, 3.581, 23.872], [3.104, 3.58, 20.719], [0.004, 1.792, 26.437], [0.033, 1.812, 28.327], [1.553, 0.895, 28.944], [1.551, 0.893, 25.852], [-1.556, 4.474, 26.434], [-1.554, 4.476, 28.338], [-0.007, 3.581, 28.956], [-0.036, 3.563, 25.829], [3.099, 1.799, 26.423], [3.068, 1.815, 28.315], [4.65, 0.903, 28.965], [4.655, 0.934, 25.834], [1.558, 4.471, 26.431], [1.553, 4.438, 28.376], [3.108, 3.579, 28.959], [3.141, 3.563, 25.77]]}, "superlattice_after_relaxing": {"cell_A": [[6.204, 0.0, 0.0], [-3.102, 5.373, 0.0], [0.0, 0.0, 30.22]], "symbols": ["Al", "N", "Al", "N", "Al", "N", "Al", "N", "Al", "N", "Al", "N", "Al", "N", "Al", "N", "Al", "N", "Al", "N", "Al", "N", "Ga", "N", "Al", "N", "Al", "N", "Ga", "N", "Al", "N", "Al", "N", "Al", "N", "Al", "N", "Al", "N", "Al", "N", "Al", "N", "Al", "N", "Al", "N", "Al", "N", "Al", "N", "Al", "N", "Ga", "N", "Al", "N", "Al", "N", "Al", "N", "Ga", "N", "Al", "N", "Ga", "N", "Al", "N", "Ga", "N", "Ga", "N", "Al", "N", "Al", "N", "Al", "N", "Al", "N", "Al", "N", "Al", "N", "Al", "N", "Al", "N", "Ga", "N", "Ga", "N", "Al", "N"], "positions_A": [[0.008, 1.793, 1.246], [0.006, 1.791, 3.139], [1.551, 0.893, 3.744], [1.552, 0.896, 0.626], [0.003, 1.792, 6.24], [0.034, 1.812, 8.137], [1.551, 0.895, 8.76], [1.551, 0.892, 5.645], [-1.55, 4.48, 1.236], [-1.55, 4.481, 3.13], [-0.004, 3.581, 3.733], [-0.002, 3.581, 0.636], [-1.551, 4.478, 6.252], [-1.551, 4.476, 8.16], [-0.007, 3.578, 8.775], [-0.037, 3.564, 5.623], [3.095, 1.793, 1.249], [3.097, 1.791, 3.141], [4.654, 0.898, 3.73], [4.653, 0.898, 0.698], [3.1, 1.792, 6.24], [3.068, 1.812, 8.137], [4.653, 0.904, 8.783], [4.654, 0.934, 5.627], [1.551, 4.47, 1.246], [1.551, 4.474, 3.145], [3.107, 3.581, 3.733], [3.105, 3.58, 0.64], [1.551, 4.474, 6.251], [1.551, 4.438, 8.2], [3.109, 3.578, 8.775], [3.14, 3.564, 5.623], [0.008, 1.793, 11.285], [0.006, 1.79, 13.179], [1.551, 0.893, 13.783], [1.551, 0.896, 10.663], [-1.551, 4.479, 11.272], [-1.551, 4.48, 13.168], [-0.005, 3.581, 13.773], [-0.002, 3.579, 10.674], [3.094, 1.793, 11.286], [3.096, 1.79, 13.179], [4.653, 0.898, 13.77], [4.653, 0.898, 10.736], [1.551, 4.469, 11.284], [1.551, 4.474, 13.183], [3.106, 3.581, 13.774], [3.104, 3.579, 10.675], [0.003, 1.792, 16.283], [0.033, 1.812, 18.182], [1.552, 0.895, 18.804], [1.55, 0.892, 15.684], [0.007, 1.793, 21.317], [0.005, 1.791, 23.201], [1.551, 0.892, 23.885], [1.553, 0.895, 20.707], [-1.551, 4.478, 16.293], [-1.551, 4.477, 18.201], [-0.007, 3.58, 18.817], [-0.038, 3.563, 15.663], [-1.554, 4.478, 21.313], [-1.586, 4.461, 23.209], [-0.006, 3.583, 23.874], [-0.002, 3.582, 20.717], [3.098, 1.792, 16.281], [3.067, 1.812, 18.177], [4.651, 0.903, 18.823], [4.653, 0.935, 15.668], [3.094, 1.796, 21.328], [3.096, 1.83, 23.222], [4.652, 0.898, 23.871], [4.65, 0.896, 20.778], [1.55, 4.475, 16.289], [1.55, 4.439, 18.238], [3.108, 3.579, 18.814], [3.139, 3.564, 15.662], [1.553, 4.468, 21.326], [1.584, 4.455, 23.227], [3.106, 3.581, 23.865], [3.103, 3.579, 20.71], [0.004, 1.792, 26.434], [0.034, 1.812, 28.327], [1.552, 0.896, 28.944], [1.551, 0.893, 25.853], [-1.557, 4.474, 26.433], [-1.554, 4.475, 28.342], [-0.006, 3.58, 28.956], [-0.036, 3.563, 25.83], [3.099, 1.799, 26.423], [3.068, 1.816, 28.32], [4.652, 0.904, 28.964], [4.654, 0.935, 25.835], [1.559, 4.471, 26.428], [1.554, 4.438, 28.38], [3.109, 3.58, 28.963], [3.141, 3.563, 25.768]]}, "run_times": ["r²SCAN+rVV10 relaxation of a strained layer in VASP, 2 runs (32 atoms): 736 to 1,155 s each on 16 vCPUs (AMD EPYC).", "r²SCAN and HSE06 levels of a strained layer in VASP, 2 runs (32 atoms): 827 to 995 s each on 16 vCPUs (AMD EPYC, Intel Xeon).", "r²SCAN levels of a strained layer, without and with spin–orbit coupling, in VASP, 2 runs (32 atoms): 411 to 772 s each on 16 vCPUs (AMD EPYC, Intel Xeon).", "r²SCAN relaxation of the superlattice in VASP, 2 runs (96 atoms): 514 to 690 s each on 60 vCPUs (AMD EPYC)."]}